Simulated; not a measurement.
{"subject": "Segregation of P in place of Ti to the coincidence interface of C54 TiSi2(001) with Ru(0001)", "series": ["Guests in place of Ti at the coincidence interface of C54 TiSi2(001) with Ru(0001), in which the guest changes", "P in place of Ti at the interfaces of TiSi2 (C54), in which the other material or the faces that meet changes"], "method": "Plane-wave PAW r²SCAN, at a cutoff of 450 eV, with no spin–orbit coupling, zero-point energy or entropy. The periodic cell has 132 sites and one guest for every 0.79 nm² of the interface, 9.5 Å from its images. Its size is fixed, and its second interface, whose atoms are held, is 14.9 Å away across the TiSi2. The learned potential PET-MAD proposed forms at the interface from 24 starts. r²SCAN relaxed 3 of those forms, mostly the likeliest to be lowest. The perfect crystal, in a cell of 96 sites, was searched likewise. Throughout, the perfect crystal included, the guest replaces one Ti atom. It may prefer another sort of site, which isn't compared here. A guest beside a vacancy wasn't tried, and a large one may lie lower there. Nor was it tried on the sites of the Ru or inside that, where it may lie lower. Relaxations ran to 0.015 eV/Å, looser than the program's default, on 6 k-points with a Gaussian smearing of 0.25 eV. Each energy is a single point on 31 k-points, at a smearing of 0.15 eV, with a search for lower electronic states, extrapolated to no smearing. In those the program solves a few k-points and interpolates to the rest, which isn't its default, and the search's trials take a coarser mesh. The other cells' meshes are about as dense. The other methods are such single points on r²SCAN's lowest structures, scaled to their own volume of TiSi2: PBEsol (360 eV, lengths × 0.996) and RPBE (360 eV, lengths × 1.0114). Neighbours are an element's atoms up to 1.25 times as far as its nearest. A segregation energy is a form's energy less that of the guest's lowest form in the perfect crystal, so a negative one means that the interface binds it. Whether the guest would dissolve or precipitate isn't tested.", "known_errors": "In our tests on 6 cases at interfaces, twice the area moved the lowest segregation energy by 0.04 eV on average (8% of the mean size, and at most 0.11 eV), and the change in the work of separation by 0.07 eV on average (8% of the mean size, and at most 0.18 eV). Harder searches on other potentials found a form over 0.05 eV lower, in the bulk or at the interface, in none of 20 random cases, and on the faces in 4 of 20. None of those tests had a compound wire or SiO2. ", "lab_check": "Too few measurements could be compared to pass or fail our segregation energies at interfaces. Against the only one, a loosely measured enthalpy at Al's interface with Al₂O₃, r²SCAN bound the guest too weakly, by 57% of the measured size.", "clean_interface": {"method": "r²SCAN", "surface_cells_of_wire_and_partner": [1, 3], "angle_between_their_shortest_lattice_vectors_deg": 29.9, "wire_strain_percent": 0, "partner_principal_strains_percent": [2.0, 1.4], "wire_thickness_A": 14.9, "partner_thickness_A": 8.4, "wire_atoms_in_a_full_layer": 12, "wire_atoms_added_at_the_interface": 0, "wires_outer_layers": [{"atoms": 12, "spacing_from_the_partners_first_layer_A": 1.99}], "pairs_across_the_interface": {"Si-Ru": {"shortest_A": 2.45, "within_3.08_A": {"pairs_per_nm2": 30.5, "mean_A": 2.51}}, "Ti-Ru": {"shortest_A": 2.61, "within_3.67_A": {"pairs_per_nm2": 15.3, "mean_A": 2.63}}}, "work_of_separation_J_m2": 4.92, "work_of_parting_one_layer_within_the_wire_J_m2": 3.43, "found_by": "learned potentials' searches over translations and the number of the wire's formula units, with the lowest forms relaxed in r²SCAN. The orientation and termination were chosen, and the interface was kept sharp."}, "in_the_perfect_crystal": [{"form": "in place of Ti", "r²SCAN": {"site_without_the_guest": {"neighbours": "10 Si at a mean 2.67 Å and 4 Ti at a mean 3.19 Å", "Voronoi_volume_A3": 14.0}, "guest_off_that_site_A": 0.76, "guest_to_neighbours_A": {"Si": [2.21, 2.21], "Ti": [2.7, 2.73]}, "guest_Voronoi_volume_A3": 15.2, "largest_move_of_the_host_A": 0.27, "guest_Bader_charge_e": -1.4}}], "at_the_interface": [{"form": "in place of Ti, 1.1 Å from the plane (the tightest site)", "such_places_per_nm2": 5.09, "r²SCAN": {"site_without_the_guest": {"neighbours": "8 Si at a mean 2.70 Å, 3 Ru at a mean 2.63 Å and 2 Ti at a mean 3.14 Å", "Voronoi_volume_A3": 13.8}, "guest_off_that_site_A": 0.49, "guest_to_neighbours_A": {"Ru": [2.32, 2.34, 2.53], "Si": [2.52, 2.56, 2.7, 2.71, 2.93, 2.98], "Ti": [2.77]}, "guest_Voronoi_volume_A3": 13.7, "largest_move_of_the_host_A": 0.26, "guest_Bader_charge_e": -0.48, "segregation_energy_eV": -2.03}}, {"form": "in place of Ti, 3.0 Å from the plane (the roomiest site)", "such_places_per_nm2": 5.09, "r²SCAN": {"site_without_the_guest": {"neighbours": "10 Si at a mean 2.68 Å and 4 Ti at a mean 3.18 Å", "Voronoi_volume_A3": 14.2}, "guest_off_that_site_A": 0.84, "guest_to_neighbours_A": {"Si": [2.33, 2.5, 2.51, 2.52, 2.73, 2.83], "Ti": [2.45, 2.86]}, "guest_Voronoi_volume_A3": 14.7, "largest_move_of_the_host_A": 0.34, "guest_Bader_charge_e": -1.1, "segregation_energy_eV": -0.51}}], "lowest_form": {"segregation_energy_eV": {"r²SCAN": -2.03, "PBEsol": -2.08, "RPBE": -1.85}, "agreement": "The methods agree on the sign. In r²SCAN, PBEsol and RPBE the interface binds the guest. They span 0.23 eV, or 11% of the largest."}, "cohesion": {"method": "The cell is parted between its two materials by 13 Å of vacuum, with a dipole correction, and relaxed. The change in the work of separation is the guest's energy on the faces less that in its lowest form at the interface (Rice and Wang's measure), so a positive one strengthens it and a negative one embrittles it. This is ideal brittle parting, with no plasticity, and it matters only as far as the guest gathers there. r²SCAN relaxed 5 of the potential's forms on the faces. The two materials stay joined at the cell's second interface.", "lab_check": "This sort missed its lab check, of the sign of a guest's effect on adhesion. With the guest in the lowest form that counted on either face, r²SCAN (in some cases r²SCAN+rVV10) had the right sign in 12 of 13 cases where it lowers a measured adhesion, and in 6 of 11 where it raises one (3 of 11 before we found values on oxides' faces unsound, and stopped counting them). With the guest kept on the wire's face those were 9 of 13 and 9 of 11. Most of the measurements are loose, and a bare face can be far more reactive than a real one.", "with_the_guest_on_the_face_of_the_wire": {"form": "1.5 Å beyond the outermost plane of the face of TiSi2, with one Ti site left empty 3.1 Å away", "r²SCAN": {"site_without_the_guest": {"neighbours": "8 Si at a mean 2.70 Å and 2 Ti at a mean 3.18 Å"}, "guest_off_that_site_A": 3.08, "guest_to_neighbours_A": {"Si": [2.22, 2.23], "Ti": [2.55]}, "largest_move_of_the_host_A": 0.37, "guest_Bader_charge_e": -1.46, "change_in_work_function_eV": 0.56, "segregation_energy_eV": -4.77}, "change_in_work_of_separation_eV_per_guest": {"r²SCAN": -2.74, "PBEsol": -2.07, "RPBE": -2.5}, "at_this_coverage": {"r²SCAN": {"J_m2": -0.56, "percent_of_the_clean_work": -11.3}}, "agreement": "The methods agree on the sign. In r²SCAN, PBEsol and RPBE it lowers the work of this parting, which isn't the easiest. They span 0.67 eV, or 24% of the largest."}, "with_the_guest_on_the_face_of_the_other_material": {"form": "1.6 Å beyond the outermost plane of the face of Ru, with one Ti site left empty on the other face", "r²SCAN": {"site_without_the_guest": {"neighbours": "8 Si at a mean 2.70 Å and 2 Ti at a mean 3.18 Å"}, "guest_to_neighbours_A": {"Ru": [2.28, 2.28, 2.29]}, "largest_move_of_the_host_A": 0.37, "guest_Bader_charge_e": -0.21, "change_in_work_function_eV": 0.16, "segregation_energy_eV": -5.39}, "change_in_work_of_separation_eV_per_guest": {"r²SCAN": -3.36, "PBEsol": -2.89, "RPBE": -3.02}, "at_this_coverage": {"r²SCAN": {"J_m2": -0.68, "percent_of_the_clean_work": -13.9}}, "agreement": "The methods agree on the sign. In r²SCAN, PBEsol and RPBE it lowers the work of separation of the interface. They span 0.47 eV, or 14% of the largest."}, "notes_on_the_results": {"doubts": ["The clean TiSi2 parts more easily within itself, so this isn't where the joint would break, and its own atoms may also gain by staying on the other face."]}}, "structure": {"about": "The lowest form at the interface, relaxed in r²SCAN, in Å, from the guest outwards. The interface is normal to z.", "cell": [[9.515, 0.0, 0.0], [4.715, 8.265, 0.0], [-1.969, -2.081, 23.231]], "atoms": "P 0.00 0.00 0.00; Ru -0.47 1.36 1.82; Ru -0.46 -1.47 1.76; Si -2.08 1.42 0.00; Ru 1.87 -0.04 1.70; Si -2.11 -1.44 -0.01; Si 0.68 -1.35 -2.23; Si 0.72 1.37 -2.22; Ti -1.73 0.01 -2.17; Si 0.43 2.90 0.02; Si 0.50 -2.94 0.02; Si 2.87 -1.39 -0.07; Si 2.91 1.39 -0.05; Ru -2.84 -0.06 1.97; Ti 3.05 0.02 -2.29; Ru 1.96 2.70 1.88; Si -1.67 -2.66 -2.25; Ru 1.98 -2.82 1.91; Si -1.79 2.71 -2.26; Ru 0.36 -0.07 3.98; Ti -4.33 0.01 -0.21; Ru -2.85 2.72 1.92; Si -0.49 -0.64 -4.36; Ru -2.82 -2.84 1.94; Ti -1.93 4.15 -0.20; Si 2.95 2.73 -2.28; Si 3.03 -2.70 -2.28; Ru -0.42 -4.22 1.98; Ru -2.01 1.32 4.03; Ti 0.59 4.11 -2.23; Ru -1.99 -1.44 4.03; Si 1.77 0.67 -4.42; Ru 0.36 2.69 4.04; Ti -0.56 2.07 -4.38; Ru 4.34 1.31 1.92; Ru 0.38 -2.81 4.03; Si -4.16 -1.41 -2.29; Ru 2.72 1.28 4.00; Ti 2.82 4.15 -0.19; Ru 2.74 -1.40 4.00; Si -4.30 -2.80 -0.02; Ti 1.83 -2.05 -4.42; Si -2.96 0.68 -4.38; Si -0.58 -3.45 -4.38; Ti -2.92 -2.05 -4.40; Ru -5.17 -1.43 1.88; Si 5.16 2.77 -0.03; Si 1.83 3.49 -4.41; Ru -4.40 -0.07 4.03; Si 5.40 1.44 -2.28; Ru -2.00 -4.20 4.05; Si 4.24 -0.65 -4.43; Ru -0.42 1.30 6.09; Ru -0.40 -1.44 6.09; Ti 4.18 2.08 -4.40; Ru 1.94 -0.07 6.12; Si -0.63 0.69 -6.52; Ru -4.39 -2.82 4.06; Ru -2.80 -0.07 6.13; Si 1.82 -0.65 -6.55; Ti -0.58 -2.04 -6.53; Ru -5.18 -4.18 1.99; Ru 1.96 2.68 6.11; Ru 1.98 -2.81 6.10; Ru 5.10 2.69 4.07; Ti 1.78 2.09 -6.54; Ti 5.37 4.16 -2.23; Si -2.93 -0.65 -6.53; Ru -2.80 2.68 6.11; Ru -2.78 -2.82 6.11; Si -0.58 3.48 -6.53; Ru -0.40 -4.19 6.13; Ti -2.98 2.08 -6.52; Ru 4.32 1.30 6.11; Si 1.78 -3.45 -6.54; Si -5.33 -3.46 -4.40; Si 4.14 0.70 -6.54; Si -2.99 -3.44 -6.53; Ru -5.18 -1.44 6.10; Ru 0.39 -0.07 8.28; Si 4.18 3.48 -6.53; Ru -2.01 1.30 8.20; Ru -1.99 -1.44 8.24; Si 6.59 3.49 -4.40; Ru 0.37 2.70 8.24; Ru 0.39 -2.84 8.20; Ti 0.59 0.03 -8.67; Ti -5.34 -2.05 -6.54; Ru 2.75 1.30 8.20; Ru 2.77 -1.44 8.24; Ru -6.76 -4.20 4.05; Si -1.75 1.42 -8.66; Si -1.82 -1.37 -8.67; Ru -5.16 -4.21 6.13; Si 0.65 -2.71 -8.67; Si 0.53 2.76 -8.67; Si 2.94 -1.37 -8.68; Si 3.01 1.42 -8.67; Ru -4.36 -0.07 8.28; Ru -1.96 -4.20 8.28; Ti -4.16 0.03 -8.66; Ru -4.37 -2.84 8.20; Ti -1.81 4.16 -8.66; Si -4.11 -2.71 -8.67; Ti 2.95 4.16 -8.66; Ru 5.13 2.70 8.24; Si -0.36 1.37 10.17; Si -0.30 -1.46 10.18; Si 5.29 2.76 -8.67; Ti 2.07 -0.06 10.35; Ti -2.69 -0.06 10.35; Si 2.06 2.67 10.18; Si 2.04 -2.76 10.17; Si -2.70 2.67 10.18; Si 0.51 -1.36 -10.79; Si -2.71 -2.76 10.17; Si 0.59 1.41 -10.81; Ti -1.83 0.03 -10.83; Si 4.40 1.37 10.17; Ti -0.29 -4.19 10.35; Ti 2.93 0.03 -10.83; Si -1.76 -2.72 -10.81; Si -1.89 2.78 -10.78; Si -5.06 -1.46 10.18; Ru -6.72 -4.20 8.28; Si 2.86 2.78 -10.79; Si 2.99 -2.72 -10.81; Ti 0.53 4.16 -10.83; Si -4.25 -1.36 -10.79; Si 5.35 1.41 -10.81; Ti -5.04 -4.19 10.35; Ti 5.29 4.16 -10.83"}, "run_times": ["relaxations with the learned potential PET-MAD, which propose the guest's sites, 3 runs (96 to 132 atoms): 131 to 212 s each on 16 vCPUs (AMD EPYC).", "r²SCAN relaxation, 18 runs (96 to 132 atoms): 79 to 2,132 s each on 8 vCPUs (AMD EPYC, Intel Xeon).", "r²SCAN single point, with a search for lower electronic states, in the DFT code, 2 runs (96 atoms): 330 to 991 s each on 8 vCPUs (AMD EPYC, Intel Xeon).", "PBEsol stresses of the perfect crystal, for its lattice, in the DFT code (6 atoms): 76 s on 16 vCPUs (AMD EPYC).", "PBEsol single point, with a search for lower electronic states, in the DFT code, 2 runs (96 atoms): 216 to 420 s each on 8 vCPUs (AMD EPYC, Intel Xeon).", "RPBE stresses of the perfect crystal, for its lattice, in the DFT code (6 atoms): 59 s on 16 vCPUs (AMD EPYC).", "RPBE single point, with a search for lower electronic states, in the DFT code, 2 runs (96 atoms): 179 to 225 s each on 8 vCPUs (AMD EPYC, Intel Xeon).", "r²SCAN single point, with a search for lower electronic states, in the DFT code, 3 runs (132 atoms): 785 to 968 s each on 16 vCPUs (AMD EPYC, Intel Xeon).", "PBEsol single point, with a search for lower electronic states, in the DFT code (132 atoms): 626 s on 16 vCPUs (Intel Xeon).", "PBEsol single point, with a search for lower electronic states, in the DFT code, 2 runs (132 atoms): 18 to 25 s each on one H200.", "RPBE single point, with a search for lower electronic states, in the DFT code, 2 runs (132 atoms): 291 to 427 s each on 16 vCPUs (AMD EPYC, Intel Xeon).", "r²SCAN single point, with a search for lower electronic states, in the DFT code (132 atoms): 56 s on one H200.", "r²SCAN relaxation (132 atoms): 20 s on one H100.", "r²SCAN single point, with a search for lower electronic states, in the DFT code, 2 runs (132 atoms): 58 to 81 s each on one H100.", "PBEsol single point, with a search for lower electronic states, in the DFT code, 2 runs (132 atoms): 27 to 37 s each on one H100.", "RPBE single point, with a search for lower electronic states, in the DFT code, 2 runs (132 atoms): 24 s each on one H100.", "RPBE single point, with a search for lower electronic states, in the DFT code (132 atoms): 22 s on one H200."]}